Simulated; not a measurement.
{"formula": "Li2CuRuF8", "space_group": "Cmmm", "property": "magnetic ground state among collinear orders", "method": {"name": "r²SCAN", "program": "dft", "known_error": "On insulators without a U in our tests, it told rightly whether a magnet has a net moment or is an antiferromagnet in 124 of 135, missed measured ordered moments by 0.4 μB on average, and gave an order to 9 of 22 that really have none. Its competing phases and elements may have used any of our builds. Put on one zero, their energies agreed within 0.13 meV per atom in nine of ten, but about one magnetic run in fifty ended in another state."}, "notes": ["The moments are spins alone, and a site's is that within a sphere whose radius is about 0.4 of its atom's shortest bond. That holds only a third to three quarters of a 4d or 5d ion's spin.", "A label such as F1 counts that element's sites, in the structure's order."], "caution": "Some of these results are doubtful; see the notes after them.", "structure": {"cell": {"a": 6.328, "b": 6.532, "c": 6.411}, "sites": [["Li", "4k", 0, 0, 0.2224], ["Cu", "2b", 0.5, 0, 0], ["Ru", "2c", 0.5, 0, 0.5], ["F", "4g", 0.2077, 0, 0], ["F", "4h", 0.2038, 0, 0.5], ["F", "8n", 0, 0.3049, 0.2704]], "relaxed_in": "r²SCAN", "starting_structure": "a calculated one from the Alexandria database"}, "values": {"magnetic_order": "antiferromagnetic", "kind_of_order_is_decided_in_this_method": true, "net_moment_μB_per_formula_unit": 0.0, "site_moments_μB": {"Cu": [0.73, -0.73], "Ru": [1.16, -1.16], "F1": [0.06, -0.06], "F2": [0.12, -0.12], "F3": [0.05, -0.05]}, "list_of_orders": [{"order": "the ground state's order (spins opposed in none of the Cu–Ru pairs at 3.21 Å and half of the Cu–Cu pairs at 4.55 Å)", "energy_meV_per_magnetic_atom": -1.3}, {"order": "spins opposed in none of the Cu–Ru pairs at 3.21 Å and all of the Cu–Cu pairs at 4.55 Å", "energy_meV_per_magnetic_atom": -0.2}, {"order": "parallel spins", "energy_meV_per_magnetic_atom": 0}, {"order": "spins opposed in all of the Cu–Ru pairs at 3.21 Å and half of the Cu–Cu pairs at 4.55 Å", "energy_meV_per_magnetic_atom": 11.2}, {"order": "Cu opposed to Ru (spins opposed in all of the Cu–Ru pairs at 3.21 Å and none of the Cu–Cu pairs at 4.55 Å)", "energy_meV_per_magnetic_atom": 12.8}]}, "ground_state": {"method": "r²SCAN", "program": "dft", "energy_above_hull_meV_per_atom": 20}, "notes_on_the_results": {"notes": ["By their coarse meshes of k-points, the list's energies can be several meV off.", "Spins are parallel out to 3.21 Å, and opposed in half of the Cu–Cu pairs at 4.55 Å and in half of the Ru–Ru pairs at 4.55 Å. The spins form alternating (110) layers, 4.5 Å apart.", "This is the lowest state found from ten collinear starts. The list's distances and energies, per Cu or Ru atom, are from rougher runs with fewer k-points, on the structure relaxed from parallel spins. With the full k-points, and relaxed only where that promised a gain, this state lies 1.3 meV per Cu or Ru atom below parallel spins. Relaxing this order promised next to no gain, so its structure is the one to which the parallel start relaxed. The list leaves out further states, from +4.6 up.", "Without a U, the gap in r²SCAN of a compound with moments on an open d shell can be several times too narrow.", "The ground state leaves out spin–orbit coupling, which is strong on Ru, and can change or remove the moments, and with them the order and any gap."]}}